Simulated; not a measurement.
{"material": "amorphous Sn₆₁Ga₃₂Zn₇ oxide", "nominal_atomic_percent": {"Ga": 11.55, "O": 63.9, "Sn": 22.02, "Zn": 2.53}, "how_its_cells_were_made": "The learned potential PET-MAD-S 1.6 cooled 6 melts of about 101 atoms (starting temperature 3300 to 3800 K) at 72 to 84 K/ps, with its pressure corrected to DFT's, to 45% of their starting temperature, and then to 300 K in a few ps. VASP, in r²SCAN+rVV10 without spin, then relaxed each glass's atoms and volume at 0 K. Springs kept the hot anions from pairing. So fast a quench leaves more disorder than a real glass has, and the composition may really crystallise or unmix.", "cell": "Number 5 of 6. One cell's values scatter about the glass's.", "atoms_in_the_cell": {"Ga": 12, "O": 65, "Sn": 22, "Zn": 3}, "structure": {"method": "A learned potential's quench, last relaxed in r²SCAN+rVV10 by our DFT code.", "cubic_cell_side_angstrom": 10.82, "positions_angstrom": {"Ga": [[5.35, 4.83, 8.98], [3.09, 4.71, 7.14], [10.01, 6.83, 10.18], [6.75, 6.54, 0.28], [7.64, 3.03, 9.65], [10.34, 4.87, 4.9], [5.82, 3.7, 1.38], [10.8, 8.89, 6.71], [8.06, 7.22, 7.99], [4.04, 1.89, 7.65], [2.64, 9.98, 8.26], [0.81, 5.83, 1.49]], "O": [[6.42, 1.94, 1.68], [2.65, 2.4, 3.87], [6.76, 1.33, 9.53], [8.99, 5.6, 3.78], [9.18, 2.69, 8.66], [7.69, 8.81, 3.52], [4.13, 1.39, 0.57], [5.11, 1.85, 4.21], [7.48, 6.3, 6.44], [1.92, 1.52, 1.74], [0.41, 1.24, 9.82], [7.02, 4.33, 8.3], [9.69, 6.46, 1.28], [0.45, 0.88, 4.03], [5.47, 0.85, 7.1], [2.62, 0.34, 6.39], [7.77, 2.17, 6.13], [3.2, 2.88, 6.27], [5.3, 6.46, 9.99], [1.4, 4.77, 7.7], [0.45, 2.16, 7.2], [7.57, 10.32, 6.21], [7.9, 10.65, 0.89], [9.83, 8.71, 10.8], [7.91, 0.65, 3.77], [10.23, 5.21, 9.35], [3.9, 9.07, 7.24], [5.95, 3.81, 10.42], [8.08, 6.77, 9.81], [9.47, 4.55, 6.47], [1.24, 6.85, 0.04], [4.13, 3.64, 8.35], [5.67, 9.79, 9.68], [6.07, 6.92, 4.07], [1.52, 10.05, 0.49], [8.5, 3.13, 0.51], [1.51, 8.7, 5.55], [0.49, 6.3, 5.46], [3.76, 7.87, 4.44], [1.8, 5.64, 2.95], [10.0, 9.53, 2.91], [2.86, 10.48, 3.44], [5.3, 9.93, 4.66], [3.19, 0.81, 8.92], [1.5, 8.33, 2.56], [0.09, 4.13, 1.52], [6.97, 5.24, 1.63], [1.82, 3.39, 10.09], [9.39, 8.25, 5.45], [6.66, 8.42, 7.85], [9.08, 3.06, 3.1], [5.18, 10.38, 2.03], [9.9, 7.63, 8.0], [4.37, 3.66, 2.45], [4.2, 7.72, 1.59], [8.89, 10.54, 8.59], [0.86, 9.53, 8.32], [6.83, 8.06, 1.28], [10.28, 10.63, 6.15], [3.18, 8.62, 9.64], [3.28, 5.34, 5.3], [5.81, 4.38, 5.41], [10.3, 1.04, 1.66], [4.5, 6.19, 7.58], [0.53, 3.44, 4.55]], "Sn": [[4.84, 7.97, 8.69], [0.99, 10.38, 2.5], [0.42, 2.56, 2.75], [3.91, 1.25, 2.64], [0.26, 3.41, 8.85], [7.97, 7.1, 4.64], [3.38, 9.66, 5.31], [8.6, 8.89, 1.61], [8.38, 1.54, 1.95], [8.9, 4.65, 1.85], [2.25, 1.55, 10.58], [7.54, 4.12, 6.42], [10.47, 10.28, 9.76], [2.53, 8.25, 0.72], [9.06, 10.1, 4.68], [5.39, 8.56, 2.99], [1.9, 7.08, 4.28], [1.49, 1.83, 5.56], [6.43, 0.82, 5.24], [4.14, 3.68, 4.46], [6.91, 10.52, 8.19], [5.91, 0.36, 0.31]], "Zn": [[10.74, 5.93, 7.43], [5.02, 6.37, 5.62], [9.42, 1.34, 7.21]]}}, "density": {"method": "The volume that VASP's r²SCAN+rVV10 gave after the learned potential's quench.", "known_error": "It was 4% from the measured density (root mean square) in 45 oxide glasses and dense films.", "g_per_cm3": 6.14}, "thermal_conductivity": {"method": "Calculated by the harmonic theory of Allen and Feldman, in r²SCAN+rVV10 without spin, by our plane-wave PAW DFT code. That relaxed the cell's atoms again at its volume, to 0.003 eV/Å, and found its force constants by perturbation theory, at 500 eV and Γ. They were interpolated to 4×4×4 wavevectors, with the long-ranged forces of the Born charges. A mode's diffusivity sums its couplings to the others by the heat flux, and we gave that sum's delta function a Gaussian's standard deviation of 1 meV, which is four spacings of the lower half of the modes. The modes have Bose–Einstein statistics, and the structure is frozen at every temperature. Anharmonicity, the long free paths of sound waves, any electrons' heat and a film's interfaces are left out.", "known_error": "It usually reads low, and it failed its check on films. For about 55 bulk oxide glasses at room temperature, it gave a median 0.8 of the measured value, and 0.65 to 1.1 for eight in ten. About a quarter of those were measured as diffusivities, which we multiplied by our own heat capacities. For 19 oxide and nitride films the median was 0.8 too, but that range was 0.5 to 1.6, and it predicted the changes between one laboratory's films no better than assuming none. In–Zn and In–Ga–Zn oxides read 0.45 to 0.75, and no oxide of Hf or Zr could be checked. Other temperatures are nearly unchecked, and the cold values can be much lower still, as Si₃N₄'s was at 100 K.", "at_300_k_w_per_m_k": 0.818, "along_x_y_and_z_at_300_k_w_per_m_k": [0.819, 0.807, 0.828], "by_temperature_w_per_m_k": {"100 K": 0.431, "150 K": 0.583, "200 K": 0.689, "250 K": 0.764, "300 K": 0.818, "400 K": 0.885, "500 K": 0.922, "600 K": 0.944}}, "dielectric_response": {"method": "Perturbation theory in r²SCAN+rVV10 by our DFT code, on a shifted 2×2×2 mesh, with the ions' part from the harmonic modes at Γ. One soft mode can dominate that part in a cell.", "known_error": "These weren't themselves checked against measurements. In 356 oxide cells both constants were a median 2% above those of a method in VASP, whose static constant erred by about 25% against measured oxides. That one was 1.6 to 1.8 times too high for five of nine films with much La or Zr, and only 0.4 to 0.6 of the four highest measured constants, those of Nb₂O₅, SrTa₂O₆, LaLuO₃ and a bismuth borate.", "electronic_dielectric_constant": 4.11, "static_dielectric_constant": 14.0, "mean_born_charges_e": {"Ga": 3.05, "O": -2.05, "Sn": 4.09, "Zn": 2.22}}, "run_times": ["r²SCAN+rVV10 relaxation, perturbation theory with a field and Allen–Feldman sums in our DFT code (102 atoms): 683 s on 16 vCPUs (AMD EPYC)."]}